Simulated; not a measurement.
{"formula": "EuGa2Sb2O7", "space_group": "R32", "property": "orbital make-up of the electronic states", "method": {"name": "r²SCAN, with Löwdin's projections of the states", "program": "our DFT code", "known_error": "In our tests on 61 crystals, our DFT code and VASP agreed within 0.05 eV on a centre and 1 point on a share nine times in ten, but another choice of orbitals often changes a share by 10 to 60% of itself, and typically moves a centre by 0.1 eV, or by 0.3 for an early metal's d and 0.7 for a metal's p."}, "notes": ["Our DFT code projects the states on free atoms' orbitals, made orthogonal by Löwdin's method, and our own script averages over energy, so counts and shares are approximate.", "A shell's centre is the mean energy of the middle 80% of its filled states, over all its element's atoms, and its marks are the means around their 10% and 90% points. Its count includes its share of the bonds, so a formally empty shell has one too.", "What a shell has below the lowest energy that is counted, as in the 2s bands of N, O and F, is left out, so its count can be short.", "Energies are from the valence-band top, and states are counted down to −12 eV, or −17 for Ga 4s and Sb 5s. A shell may have gaps between its marks, so its centre is a mean and needn't be a level. Weight in a distant band can pull a mark far out, and the centre too.", "The shares of the highest filled and the lowest empty state are means over any states that are degenerate with them. Those within 0.3 eV can differ, since a flatter band nearby can outweigh that state.", "The rest of the states lies in shells that aren't named, such as most elements' outer s, or in no orbital, as between the atoms. Most metals' empty p shells aren't projected on, so their neighbours' counts and shares take in part of that weight.", "The d shell of Eu is wide enough to take in part of the neighbours' states, so its weight in the filled states can be too high.", "These states are calculated without spin–orbit coupling, which would split Eu 4f and Sb 5p, and could mix or swap the make-up of the band edges.", "The remaining notes are on the crystal's structure and ground state.", "r²SCAN can make the volume of a compound of divalent Eu 5% too small.", "r²SCAN puts europium's filled 4f states too high, so the real gap may be much wider than r²SCAN's.", "r²SCAN can choose the wrong magnetic order, or give one to a crystal that really has none."], "caution": "The crystal's structure or ground state is in some doubt; see the notes after the results.", "structure": {"cell": {"a": 5.402, "c": 23.702}, "sites": [["Eu", "3a", 0, 0, 0], ["Ga", "6c", 0, 0, 0.4242], ["Sb", "6c", 0, 0, 0.2227], ["O", "3b", 0, 0, 0.5], ["O", "18f", 0.0108, 0.3797, 0.9348]], "relaxed_in": "r²SCAN", "starting_structure": "a calculated one from the Alexandria database"}, "values": {"filled_shells": {"Eu 5d": {"electrons_per_atom": 0.7, "centre_eV": -6.27, "lower_mark_eV": -8.6, "upper_mark_eV": -4.4}, "Eu 4f": {"electrons_per_atom": 6.9, "centre_eV": -0.06, "lower_mark_eV": -0.1, "upper_mark_eV": 0.0}, "Ga 4s": {"electrons_per_atom": 0.5, "centre_eV": -9.27, "lower_mark_eV": -10.7, "upper_mark_eV": -7.6}, "Ga 4p": {"electrons_per_atom": 0.8, "centre_eV": -7.02, "lower_mark_eV": -9.1, "upper_mark_eV": -5.3}, "Sb 5s": {"electrons_per_atom": 1.4, "centre_eV": -9.36, "lower_mark_eV": -11.5, "upper_mark_eV": -3.8}, "Sb 5p": {"electrons_per_atom": 1.6, "centre_eV": -6.46, "lower_mark_eV": -8.2, "upper_mark_eV": -3.8}, "O 2p": {"electrons_per_atom": 5.0, "centre_eV": -5.99, "lower_mark_eV": -8.9, "upper_mark_eV": -4.2}}, "shares_within_0.3_eV_of_the_valence_band_top_percent": {"Eu 4f": 98, "Sb 5p": 1, "O 2p": 1, "the rest": 1}, "shares_within_0.3_eV_of_the_conduction_band_bottom_percent": {"Sb 5p": 48, "O 2p": 17, "Eu 4f": 11, "Eu 5d": 5, "Ga 4p": 4, "Ga 4s": 2, "the rest": 13}, "shares_of_the_highest_filled_state_percent": {"Eu 4f": 99, "O 2p": 1}, "shares_of_the_lowest_empty_state_percent": {"Sb 5p": 55, "O 2p": 18, "Eu 5d": 5, "Ga 4p": 4, "Ga 4s": 2, "the rest": 14}, "other_spins_edge_below_the_valence_band_top_eV": 3.51, "other_spins_edge_above_the_conduction_band_bottom_eV": 0.03, "top_and_bottom_have_opposite_spins": true}, "ground_state": {"method": "r²SCAN", "program": "our DFT code", "energy_above_hull_meV_per_atom": 77, "magnetic_order": "ferromagnetic", "kind_of_order_is_decided_in_this_method": false}, "notes_on_the_results": {"notes": ["The remaining notes are on the crystal's structure and ground state.", "Going by its formulas, the lowest mixture of competing phases holds more trivalent Eu than the crystal does. r²SCAN binds that ion too weakly, and so puts the crystal too low against that mixture.", "The magnetic order is undecided, since the lowest states are too close to rank with confidence."]}, "run_times": {"this_property": ["Our DFT code, r²SCAN single point with density of states (12 atoms, 7×7×7 k-mesh, 12×12×12 k-mesh for the density of states, spin-polarised): 2.1 min on 16 vCPUs (Intel Xeon)."]}}